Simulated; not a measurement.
{"formula": "Y3CS2", "space_group": "Immm", "property": "optical response and colour of a metal", "method": {"name": "r²SCAN", "program": "dft", "known_error": "In our tests on 21 metals, its reflectance near 633 nm missed the measured one by 4 percentage points in the median, but by 19 to 28 in copper, TiN and AuAl₂, and in an earlier test by 38 in VN."}, "notes": ["The spectrum is that of independent particles, without local fields or spin–orbit coupling. The free electrons' damping isn't calculated, but taken as 0.1 eV. The transitions between bands are smeared by 0.1 eV, and their lifetimes, which would smooth peaks and dips, are left out.", "A reflectance is a flat surface's at normal incidence, and the colour is that of its mirror reflection in daylight. They and ε are means over polarisations. The film is free-standing and has that mean ε, and the sunlight is AM1.5G. The sphere is far smaller than the wavelength, and a value for a range is a mean over photon energy.", "The lowest plasmon is taken as the first energy at which ε₁ rises through zero with an ε₂ under 2, or under 5 if that zero is sharp. The strongest peak of energy loss can lie far higher."], "structure": {"cell": {"a": 3.742, "b": 5.411, "c": 11.705}, "sites": [["Y", "2a", 0, 0, 0], ["Y", "4i", 0, 0, 0.3581], ["C", "2d", 0.5, 0, 0.5], ["S", "4j", 0.5, 0, 0.1723]], "relaxed_in": "r²SCAN", "starting_structure": "a calculated one from the Open Quantum Materials Database"}, "values": {"unscreened_plasma_energy_of_free_electrons_eV": 4.29, "least_unscreened_plasma_energy_over_polarisations_eV": 4.02, "polarisation_of_plasmon_and_onset": "along b", "lowest_plasmon_eV": 1.5, "interband_onset_eV": null, "width_of_clear_window_above_plasmon_eV": 0.08, "reflectance_percent": {"450 nm": 25, "550 nm": 25, "633 nm": 21, "650 nm": 20}, "permittivity_at_633_nm": {"ε1": 5.6, "ε2": 3.3}, "interband_ε2": {"0.5 eV": 7.1, "0.75 eV": 1.2, "1 eV": 0.27, "1.25 eV": 0.13, "1.5 eV": 0.27, "2 eV": 3.3, "3 eV": 5.2, "5 eV": 6.0}, "colour_CIELAB": {"L*": 56, "a*": -5, "b*": -2, "C*": 5}, "sunlight_absorbed_by_an_opaque_piece_percent": 58, "daylight_through_a_10_nm_film_percent": 61, "width_of_hyperbolic_range_eV": 0.01, "absorption_of_a_small_sphere_in_water_um2_per_um3": {"400 to 700 nm": 13, "700 to 1350 nm": 21}, "mean_interband_ε2_from_800_to_2500_nm": 1.1}, "ground_state": {"method": "r²SCAN", "program": "dft", "energy_above_hull_meV_per_atom": 33, "magnetic_order": "none"}, "notes_on_the_results": {"notes": ["The free electrons' plasma energy is 4.29 eV (4.2 along a, 4.6 along b and 4.0 along c). The plasmon is given for light polarised along b, where the crystal conducts best. With the transitions between bands, the lowest plasmon lies at 1.50 eV, where that polarisation's ε₁ rises through zero and ε₂, with the free electrons' part, is 1.3. By axis, the lowest plasmons are: 1.47 eV along a, 1.50 eV along b and 1.37 eV along c.", "Up to 8 eV, the mean ε₂ of the transitions between bands has local peaks of 6.0 at 2.6 eV and 8.5 at 7.2 eV. For light polarised along b, the ε₂ of the transitions between bands is already over 1 at 0.3 eV, the lowest energy that is looked at, so no onset is given. But it falls under 1 higher up. Counting only energies below 5 eV, it stays there longest from 0.55 eV, and that stretch ends at 1.58 eV. It stays under 1 from the plasmon up to 1.58 eV, which is a clear window of 0.08 eV, less than the transitions are smeared by.", "At 633 nm, depending on the polarisation, it reflects 21% along a, 20% along b and 23% along c, a contrast of 3 points.", "Between 0.5 and 5 eV, a small sphere of it in water absorbs with its most prominent peak at 1.29 eV, where its cross-section for each volume is 90 μm² per μm³ and ε is −3.5 + 0.88i for the polarisation that absorbs most. The sphere's plasmon needs ε₁ near −3.5 and a small ε₂.", "From 7.33 eV to 7.82 eV, ε₁ is negative for one polarisation and positive for another, and that is the widest of several such stretches. But to count as hyperbolic it has to be larger in size than ε₂ in both, and no such range is 0.05 eV wide. Within that stretch it comes nearest at 7.60 eV, where ε is −1.3 + 7.5i along a, 0.27 + 8.1i along b and 1.6 + 7.5i along c.", "The remaining notes are on the crystal's structure and ground state.", "The crystal lies 33 meV per atom above another structure of this formula, one built by analogy with a form of Y₆C₂OS₃, in space group C2/m."]}, "run_times": {"this_property": ["r²SCAN single point with independent-particle optics (6 atoms, 480 k-points, 50 empty bands, k·p interpolation between the k-points): 17 min on 4 vCPUs (AMD EPYC)."]}}